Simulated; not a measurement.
{"formula": "InTe", "space_group": "Pm-3m", "property": "optical response and colour of a metal", "method": {"name": "r²SCAN+rVV10", "program": "dft", "known_error": "In our tests on 21 metals, its reflectance near 633 nm missed the measured one by 4 percentage points in the median, but by 19 to 28 in copper, TiN and AuAl₂, and in an earlier test by 38 in VN."}, "notes": ["The spectrum is that of independent particles, without local fields or spin–orbit coupling. The free electrons' damping isn't calculated, but taken as 0.1 eV. The transitions between bands are smeared by 0.1 eV, and their lifetimes, which would smooth peaks and dips, are left out.", "A reflectance is a flat surface's at normal incidence, and the colour is that of its mirror reflection in daylight. They and ε are means over polarisations. The film is free-standing and has that mean ε, and the sunlight is AM1.5G. The sphere is far smaller than the wavelength, and a value for a range is a mean over photon energy. The dip is the lowest clear local minimum from 390 to 750 nm, and its place is only rough.", "The lowest plasmon is taken as the first energy at which ε₁ rises through zero with an ε₂ under 2, or under 5 if that zero is sharp. The strongest peak of energy loss can lie far higher. Over 8 eV ε₁ often grazes zero, so the plasmon can be many eV wide, and another zero could have counted. Its energy hasn't been tested against measurement."], "caution": "The crystal's structure or ground state is in some doubt; see the notes after the results.", "values": {"unscreened_plasma_energy_of_free_electrons_eV": 6.51, "lowest_plasmon_eV": 14.13, "interband_onset_eV": null, "reflectance_percent": {"450 nm": 57, "550 nm": 27, "633 nm": 46, "650 nm": 48}, "permittivity_at_633_nm": {"ε1": -0.74, "ε2": 12}, "dip_in_reflectance": {"wavelength_nm": 540, "reflectance_percent": 27}, "interband_ε2": {"0.5 eV": 1.8, "0.75 eV": 1.6, "1 eV": 7.9, "1.25 eV": 14, "1.5 eV": 19, "2 eV": 11, "3 eV": 19, "5 eV": 5.8}, "plasmonic_quality_−ε1/ε2_at_633_nm": 0.06, "colour_CIELAB": {"L*": 67, "a*": 21, "b*": -20, "C*": 29}, "sunlight_absorbed_by_an_opaque_piece_percent": 42, "daylight_through_a_10_nm_film_percent": 45, "absorption_of_a_small_sphere_in_water_um2_per_um3": {"400 to 700 nm": 13, "700 to 1350 nm": 7.8}, "mean_interband_ε2_from_800_to_2500_nm": 8.9}, "structure": {"cell": {"a": 3.829}, "sites": [["In", "1a", 0, 0, 0], ["Te", "1b", 0.5, 0.5, 0.5]], "relaxed_in": "r²SCAN+rVV10", "starting_structure": "a calculated one from the Materials Project"}, "ground_state": {"method": "r²SCAN+rVV10", "program": "dft", "energy_above_hull_meV_per_atom": 322, "magnetic_order": "none"}, "notes_on_the_results": {"notes": ["The mean ε₁ first rises through zero at 2.14 eV, but with an ε₂ of 8.6 that is too damped to count as a plasmon. The lowest zero that is sharp, or has little loss, is the plasmon at 14.13 eV.", "Up to 8 eV, the mean ε₂ of the transitions between bands has local peaks of 19 at 1.5 eV, 28 at 2.7 eV and 5.3 at 6.2 eV. It is already over 1 at 0.3 eV, the lowest energy that is looked at, so no onset is given. A clear window, in which it stays under 1 just above the plasmon, is looked for only where the plasmon lies under 5 eV.", "Between 0.5 and 5 eV, a small sphere of it in water absorbs with its most prominent peak at 2.16 eV, where its cross-section for each volume is 23 μm² per μm³ and ε is 0.55 + 8.0i. By 5 eV that cross-section has risen further, to 75. The sphere's plasmon needs ε₁ near −3.5 and a small ε₂.", "The remaining notes are on the crystal's structure and ground state.", "The crystal lies 322 meV per atom above another structure of this formula, one built by analogy with a form of InSe, in space group R3m."]}, "run_times": {"this_property": ["r²SCAN+rVV10 single point with independent-particle optics (2 atoms, 11×11×11 k-mesh, 17 empty bands): 27 s on 4 vCPUs (AMD EPYC)."]}}